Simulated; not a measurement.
{"formula": "SrBi2O6", "space_group": "P-31m", "property": "relaxed structure and ground state", "method": {"name": "PBE", "program": "dft", "in_general": "The crystal is relaxed with density functional theory in a plane-wave PAW code, using PBE, a GGA functional, with spin. DFT starts from a learned potential's guess (PET-MAD or PET-OMat) where that lies near the starting structure, and from the starting structure too where the guess goes far. A few collinear magnetic orders are tried wherever a moment survives, and the relaxation keeps the starting symmetry unless such an order lowers it. All this is at 0 K, for perfectly ordered crystals, without zero-point energy, spin–orbit coupling, a Hubbard U or long-range dispersion forces."}, "structure": {"cell": {"a": 5.638, "c": 5.439}, "sites": [["Sr", "1a", 0, 0, 0], ["Bi", "2d", "1/3", "2/3", 0.5], ["O", "6k", 0.3703, 0, 0.282]], "relaxed_in": "PBE", "starting_structure": "a measured one from the Crystallography Open Database", "before_relaxation": {"space_group": "P-31m", "cell": {"a": 5.541, "c": 5.34}, "sites": [["Sr", "1a", 0, 0, 0], ["Bi", "2d", "1/3", "2/3", 0.5], ["O", "6k", 0.3722, 0, 0.2764]]}}, "values": {"volume_Å3_per_atom": 16.64, "density_g_per_cm3": 6.67, "formation_energy_eV_per_atom": -1.356, "band_gap_eV": 1.18, "least_direct_gap_eV": 1.46, "magnetic_order": "none"}, "measured": ["Measured at an unlisted temperature: a = 5.541 Å and c = 5.340 Å (Kumada et al., Journal of Asian Ceramic Societies 2, 150, 2014; COD 1544910). The relaxed volume is 5.5% larger. In the measured cell, the relaxed fractional coordinates put every atom within 0.04 Å of its measured place."], "notes_on_the_results": {"notes": ["Relaxed SrBi₂O₆: space group P-31m, 9 atoms in the primitive cell, 16.64 Å³ per atom, 6.67 g/cm³", "Neighbours: Sr has 6 O at 2.59 Å [SrO₆ octahedron]. Bi has 6 O at 2.14 Å [BiO₆ octahedron, angles 81 to 95°]. O has 2 Bi at 2.14 Å (99° apart) and 1 Sr at 2.59 Å. The shortest Bi–Bi distance is 3.26 Å.", "Formation energy: −1.356 eV per atom, from fcc Sr (space group Fm-3m), rhombohedral Bi (space group R-3m) and O₂ molecules.", "Magnetism: no moments survive from a start with parallel spins.", "Band gap (PBE): 1.18 eV, indirect, from a point near k = (0.34, 0.33, 0.25) to Γ. The least direct gap is 1.46 eV, at Γ. Here k is in the reciprocal axes of the conventional cell."]}, "run_times": {"this_calculation": ["PBE single point, 2 runs (9 atoms): 4 s (80 k-points, spin-polarised) and 6 s (7×7×7 k-mesh) on 4 vCPUs (AMD EPYC).", "PBE relaxation (9 atoms, 80 k-points, 7 steps): 6 s on 4 vCPUs (AMD EPYC).", "PBE single point with band energies, 2 runs (9 atoms, 80 k-points): 3 s (bands at 15 k-points) and 5 s (bands at 66 k-points) on 4 vCPUs (AMD EPYC).", "Together these used 96 vCPU-seconds."]}}